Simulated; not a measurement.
{"formula": "NaLiCO3", "space_group": "P1", "property": "surface energy and band edges", "of": {"face": "(0 0 1)", "terminations": ["Na, with O at 0.32 Å beneath it as cut", "Li, with 2 Li at 0.25 Å beneath it as cut"]}, "method": {"name": "r²SCAN on a slab, with HSE06 for the band edges that are marked so", "program": "dft", "known_error": "In our tests on ten faces, ionisation energies were on average 0.4 eV off in HSE06 and 0.8 in r²SCAN, and up to 1.1 and 1.7 too low (MgO), and seven faces' affinities 0.3 and 0.4 eV off on average, and up to 0.9 and 1.2; the surface energy is untested."}, "notes": ["The band edges are the crystal's own, and leave out the face's states in the gap, which either side may hold.", "The cut breaks 12.9 Na–O (2.32 to 2.89 Å) and 8.6 Li–O (1.91 to 2.02 Å) bonds per nm², for the two new faces together.", "The slab's two sides differ, so its energy and stress are their means, and any pair of numbers is in the order of the terminations.", "The slab is bare and stoichiometric. A learned potential (PET-OMat) chose its cut and starting positions, from which r²SCAN relaxed it, with its middle held. A reconstruction may have been missed.", "The remaining notes are on the crystal's structure and ground state.", "The gap in r²SCAN is typically 20 to 30% too narrow, by our tests."], "caution": "Some of these results are doubtful; see the notes after them.", "structure": {"cell": {"a": 3.28, "b": 14.233, "c": 14.248, "alpha": 60.1, "beta": 87.51, "gamma": 87.7}, "sites": [["Na", "1a", 0, 0, 0], ["Na", "1a", -0.0028, 0.0246, 0.6874], ["Na", "1a", 0.0163, 0.7044, 0.3612], ["Na", "1a", 0.0515, 0.6381, 0.0662], ["Na", "1a", 0.072, 0.6745, 0.6754], ["Na", "1a", 0.0747, 0.3142, 0.7146], ["Na", "1a", 0.1143, 0.3248, 0.3518], ["Na", "1a", 0.9572, 0.9942, 0.3861], ["Na", "1a", 0.9935, 0.3556, 0.0355], ["Li", "1a", 0.473, 0.1959, 0.2411], ["Li", "1a", 0.4904, 0.9235, 0.2281], ["Li", "1a", 0.5091, 0.2238, 0.9325], ["Li", "1a", 0.5074, 0.8663, 0.9154], ["Li", "1a", 0.5328, 0.8796, 0.6308], ["Li", "1a", 0.5483, 0.549, 0.584], ["Li", "1a", 0.548, 0.5714, 0.9091], ["Li", "1a", 0.5634, 0.553, 0.2842], ["Li", "1a", 0.6031, 0.268, 0.555], ["C", "1a", 0.0331, 0.7655, 0.8228], ["C", "1a", 0.068, 0.4608, 0.4772], ["C", "1a", 0.5176, 0.7951, 0.4723], ["C", "1a", 0.5227, 0.7809, 0.1427], ["C", "1a", 0.5287, 0.1102, 0.7995], ["C", "1a", 0.5251, 0.1155, 0.4754], ["C", "1a", 0.5451, 0.4476, 0.8085], ["C", "1a", 0.5481, 0.4386, 0.1551], ["C", "1a", 0.9897, 0.1171, 0.1272], ["O", "1a", 0.0251, 0.7958, 0.8943], ["O", "1a", 0.0236, 0.8368, 0.7212], ["O", "1a", 0.0508, 0.6639, 0.8519], ["O", "1a", 0.0469, 0.5316, 0.3757], ["O", "1a", 0.0592, 0.4911, 0.5489], ["O", "1a", 0.0979, 0.3589, 0.5078], ["O", "1a", 0.4277, 0.1097, 0.392], ["O", "1a", 0.4383, 0.3474, 0.1663], ["O", "1a", 0.4728, 0.8807, 0.3792], ["O", "1a", 0.4683, 0.0174, 0.8081], ["O", "1a", 0.4773, 0.7007, 0.4833], ["O", "1a", 0.4912, 0.1218, 0.8832], ["O", "1a", 0.5123, 0.44, 0.9024], ["O", "1a", 0.5107, 0.8671, 0.0491], ["O", "1a", 0.528, 0.6869, 0.1503], ["O", "1a", 0.5291, 0.7887, 0.2289], ["O", "1a", 0.5236, 0.03, 0.5692], ["O", "1a", 0.5425, 0.3616, 0.8002], ["O", "1a", 0.58, 0.5413, 0.7227], ["O", "1a", 0.5887, 0.5213, 0.0599], ["O", "1a", 0.6042, 0.8043, 0.5547], ["O", "1a", 0.616, 0.4464, 0.2392], ["O", "1a", 0.6278, 0.1916, 0.7066], ["O", "1a", 0.6234, 0.2067, 0.465], ["O", "1a", 0.9899, 0.1479, 0.1985], ["O", "1a", 0.9859, 0.0153, 0.1578], ["O", "1a", 0.9933, 0.189, 0.0257]], "relaxed_in": "r²SCAN", "starting_structure": "a measured one from the Crystallography Open Database", "slab": {"atoms": 108, "thickness_A": 24.7, "surface_cell": {"a": 3.28, "b": 14.23, "gamma": 87.7}}}, "values": {"mean_surface_energy_J_per_m2": 0.64, "ionisation_energy_eV": [4.94, 5.94], "electron_affinity_eV": [-0.45, 0.56], "ionisation_energy_hse06_eV": [5.87, 6.89], "electron_affinity_hse06_eV": [-0.78, 0.24], "filled_surface_states_above_valence_top_eV": 0.6, "mean_tensile_surface_stress_averaged_over_directions_N_per_m": 0.7, "outer_atoms_move_out_from_slab_middle_A": [{"Na": -0.24}, {"Li": -0.54}]}, "ground_state": {"method": "r²SCAN", "program": "dft", "energy_above_hull_meV_per_atom": 0, "magnetic_order": "none"}, "notes_on_the_results": {"notes": ["Relaxing moves Li atoms by up to 1.1 Å, so the values are of a face that has rearranged, and may no longer end as it was cut.", "The slab's lowest empty level lies 1.0 eV below the crystal's conduction band. It isn't counted as a state of the face, since it is bound by under 0.7 eV, if at all, and so probably spreads into the vacuum.", "Another cut of this face gives 0.58 J/m², as the mean of its two sides."]}, "run_times": {"this_property": ["The learned potential PET-OMat, first guess at the structure, which DFT may not use (54 atoms): 29 s on 4 vCPUs (Intel Xeon).", "The learned potential PET-OMat, screening and relaxations of candidate slabs, 4 runs: from 6.4 min (at most 128 atoms, 1 face) to 18 min (at most 128 atoms, 6 faces) on 16 vCPUs (AMD EPYC), summing to 48 min.", "r²SCAN single point, 27 runs: from 6 s (54 atoms, 4 k-points, cell with vacuum) to 59 s (108 atoms, 14 k-points, cell with vacuum) on 16 vCPUs, summing to 14 min.", "r²SCAN relaxation in a fixed cell, 12 runs (10 k-points, cell with vacuum): from 26 s (54 atoms, 6 steps) to 67 s (108 atoms, 7 steps) on 16 vCPUs (AMD EPYC), summing to 9.1 min.", "r²SCAN single point with band energies, 8 runs: from 11 s (54 atoms, 16 k-points, bands at 1 k-point) to 2.2 min (108 atoms, 14 k-points, bands at 29 k-points, cell with vacuum) on 16 vCPUs, summing to 12 min.", "HSE06 single point with band energies (54 atoms, 16 k-points, bands at 1 k-point): 44 s on 32 vCPUs (AMD EPYC).", "HSE06 single point, 6 runs (54 atoms, 4 k-points, cell with vacuum): 37 to 76 s each on 16 vCPUs, summing to 5.0 min.", "Together these used 24 vCPU-hours.", "These runs were for 6 cuts of its faces together."]}}